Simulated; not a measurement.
{"property": "formation energy and charge levels of a defect in a 2D semiconductor or insulator", "host": "monolayer HfS₂ (1T)", "formula": "HfS2", "defect": "an interstitial of Mo inside the layer", "symbol": "Mo_i", "series": ["Interstitials in monolayer HfS₂, with what is put in changing", "Monolayers with Mo as an interstitial, with the host changing"], "method": "Plane-wave PAW DFT in our DFT code, on a free-standing monolayer that repeats only in its plane, with no symmetry and no vibrations. r²SCAN+rVV10 made 88 rough relaxations in a cell of 36 sites at one k-point, from different sites, remade bonds, random moves and net spins, and from the lowest neutral shapes among 120 relaxations in a learned potential. The search had no starts from the learned potential PET-MAD. In 3,051 other cases its starts gave a neutral form over 0.1 eV (4% of a typical gap) below the other first starts' in 1.0%, and such a form of another defect in 2.4%. That test covered only neutral states. r²SCAN+rVV10 relaxed the lowest few at each charge in the main cell of 108 sites at Γ, and HSE06, which has no dispersion here, relaxed the lowest few of those, and each charge's shape at the next. r²SCAN+rVV10 also tried HSE06's lowest. rev-vdW-DF2 relaxed only r²SCAN+rVV10's lowest, or failing that HSE06's. Each of these three functionals has its own lattice, which is held. Forces were brought under 0.025 eV/Å. The charges from −2 to +2 were tried. The screened hybrid is a single point on HSE06's structure. It is r²SCAN with a share of exact exchange that follows the sheet's calculated screening, from 10% at short range to 100% at long range. Spin–orbit coupling is only in the values that name it, which are single points with any moment along the normal. Each listed charge's lowest state in the main cell was tested by our DFT code's search for lower electronic states. A charged cell is corrected to a lone defect by our own form of the dielectric-slab correction (after Komsa and others, Phys. Rev. X 4, 031044), with r²SCAN+rVV10's static polarisabilities and the far atoms' potentials.", "lab_check_and_known_error": "This kind missed its lab check for levels, sites and ionisation energies, and passed it for the type of doping. The levels were measured by tunnelling in Mo and W dichalcogenides on substrates, while these sheets are free, and are themselves uncertain by 0.1 to 0.35 eV. With spin–orbit shifts added, HSE06's one-electron levels missed 21 measured depths by 0.30 eV on average (14% of the gap, against a mark of 10%), mostly by being shallower, and ordered 87% of clearly different pairs rightly. Its charge transition levels missed 12 by 0.29 eV (15%), the screened hybrid's by 0.27 (14%), and both ordered only 55% rightly. HSE06 had the measured type of doping in 24 of 26 cases, and the site, shape or spin in 10 of 14, some of them measured on thicker crystals, and two hosts' ionisation energies missed by 3% on average. Before doubtful measurements were set aside those were 25 of 29, 10 of 15 and, for three hosts, 6%. No formation energy was checked against a measurement. In r²SCAN+rVV10, and mostly in Mo and W dichalcogenides, a cell about twice as large moved formation energies and levels by 0.02 eV on average (under 1% of the mean energy or gap), though a shallow carrier's can move by 0.2. In that functional VASP repeated 49 formation energies to 0.02 eV on average (0.7% of their mean size), and 99 levels to under 0.01 eV (0.3% of the gap). In 59 cases from across this kind, a search with three times the starts found an HSE06 state that was over 0.1 eV lower (4% of a typical gap) at 10 of 195 charges, by up to 0.85 eV, though at none in a Mo or W dichalcogenide.", "definitions": "A defect counts as named while its guests stay near their sites and no other atom leaves its own by most of a bond. Other defects of the same atoms, such as swaps, weren't searched in full. Charge transition levels are thermodynamic, between the lowest shapes and spins found at each charge, and include the weakly screened energy of charging a sheet in vacuum. Of the band gaps, only the screened hybrid's and G₀W₀'s have that energy too, so a level just beyond another method's edge (a negative depth) can be inside a free sheet's gap. The screened hybrid's depths can be a few tenths of an eV too large, as its gap is mostly wider than G₀W₀'s and lacks spin–orbit coupling. A substrate or a dielectric would narrow the gap, and make donors and acceptors shallower. A carrier spreads over the cell if its mean weight on the outer half of the atoms is over 60% of that on all. A charge that is only such a carrier isn't counted, and a method that doesn't hold a charge has no value for its levels. A defect that is positive at mid-gap acts as a donor, and one that is negative as an acceptor, while a neutral one may still be a deep trap. There two charges are given where a level lies within 0.1 eV, and a neutral defect's spread carrier counts as given up. The screening length is 2π times the in-plane polarisability. One-electron levels are Kohn–Sham eigenvalues above that method's valence band, aligned by the far atoms with no charge correction. They're among the ten bands on either side of the last filled one, less those that spread over the cell. Without spin or spin–orbit coupling each holds two electrons. HSE06's solid reservoirs have r²SCAN+rVV10's cells, which are scaled to its own minimum unless they hold layers, chains or molecules. In a limit that is rich in one of the host's elements, the monolayer sets the other's, and no further compound is considered. A method in which the monolayer is unstable against its elements has no such limits. Heights count from the bent sheet, and nearest atoms are in Å from the defect's middle, with z along the normal. Moments are Hirshfeld's. A small v is a vacancy.", "notes": ["In HSE06 and r²SCAN+rVV10 neutral Mo_i is metastable, since the same atoms are lower as another defect, which is described at the end. No barrier between them was calculated, and no other neutral value is of that form.", "The charge +3 wasn't tried, and may be stable too."], "host_values": {"lattice_constants_Å": {"HSE06": [3.649], "r²SCAN+rVV10": [3.633], "rev-vdW-DF2": [3.629]}, "bonds_in_HSE06_Å": {"Hf–S": [2.55]}, "band_gap_eV": {"HSE06": 2.18, "screened hybrid": 3.05, "r²SCAN+rVV10": 1.63, "rev-vdW-DF2": 1.22, "r²SCAN+rVV10 with spin–orbit coupling": 1.56, "G₀W₀ from r²SCAN, on HSE06's structure": 3.04}, "valence_band_from_the_vacuum_eV": {"HSE06": -7.06, "screened hybrid": -7.5, "r²SCAN+rVV10": -6.71, "rev-vdW-DF2": -6.52, "r²SCAN+rVV10 with spin–orbit coupling": -6.64}, "static_screening_length_in_r²SCAN+rVV10_Å": 101.8, "carriers_trapped_by_the_perfect_sheet": {"about": "In the same cells and methods, the sheet with no defect was searched for a pair of holes or of electrons that traps itself, from joined atoms and broken bonds, and in HSE06 for a single carrier, from a few distortions. A positive depth means that they are lower trapped than in the band, and a negative one that the state is metastable. No barrier to trapping was calculated, and none of this was checked against a measurement.", "states": [{"carriers": "two holes", "structure_in_HSE06": "Of the host's atoms, these have drawn together: S–S from 3.65 to 2.09 Å. Of the host's atoms, these have drawn apart: Hf–S from 2.55 to 3.66 Å (×2). The sheet bends by 0.2 Å across the cell.", "transition": "(+2/0)", "above_the_valence_band_eV": {"HSE06": -0.27, "screened hybrid": 0.06, "r²SCAN+rVV10": -0.7}}]}, "formation_energy_eV_per_formula_unit": {"HSE06": -5.32, "r²SCAN+rVV10": -5.21, "rev-vdW-DF2": -4.72}}, "formation_energy_when_neutral_eV": {"caution": "Some of these results are doubtful; see the notes after them.", "from bcc Mo": {"HSE06": 3.21, "r²SCAN+rVV10": 3.44, "rev-vdW-DF2": 3.06}, "notes_on_the_results": {"caution": ["At the charge 0 the same atoms were 0.6 eV lower as another defect, in HSE06, which isn't counted."]}}, "energy_released_as_the_free_neutral_atom_joins_the_sheet_eV": {"HSE06": 2.05, "r²SCAN+rVV10": 2.55, "rev-vdW-DF2": 3.7}, "charge_with_the_Fermi_level_at_mid_gap": {"HSE06": "+1", "screened hybrid": "+1", "r²SCAN+rVV10": "+1", "rev-vdW-DF2": "+1 or 0"}, "charges_stable_within_the_gap": {"HSE06": [2, 1, 0], "screened hybrid": [2, 1, 0, -1]}, "charge_transition_levels": [{"transition": "(+2/+1)", "from_the_vacuum_eV": {"HSE06": -6.2, "screened hybrid": -6.21, "r²SCAN+rVV10": -6.22, "rev-vdW-DF2": -6.35, "r²SCAN+rVV10 with spin–orbit coupling": -6.21}, "above_the_valence_band_eV": {"HSE06": 0.86, "screened hybrid": 1.28, "r²SCAN+rVV10": 0.49, "rev-vdW-DF2": 0.17, "r²SCAN+rVV10 with spin–orbit coupling": 0.43}, "below_the_conduction_band_eV": {"HSE06": 1.32, "screened hybrid": 1.77, "r²SCAN+rVV10": 1.13, "rev-vdW-DF2": 1.05, "r²SCAN+rVV10 with spin–orbit coupling": 1.14}}, {"transition": "(+1/0)", "caution": "Some of these results are doubtful; see the notes after them.", "from_the_vacuum_eV": {"HSE06": -5.64, "screened hybrid": -5.65, "r²SCAN+rVV10": -5.68, "rev-vdW-DF2": -5.85, "r²SCAN+rVV10 with spin–orbit coupling": -5.68}, "above_the_valence_band_eV": {"HSE06": 1.42, "screened hybrid": 1.84, "r²SCAN+rVV10": 1.03, "rev-vdW-DF2": 0.67, "r²SCAN+rVV10 with spin–orbit coupling": 0.96}, "below_the_conduction_band_eV": {"HSE06": 0.76, "screened hybrid": 1.21, "r²SCAN+rVV10": 0.6, "rev-vdW-DF2": 0.56, "r²SCAN+rVV10 with spin–orbit coupling": 0.6}, "notes_on_the_results": {"caution": ["At the charge 0 the same atoms were 0.6 eV lower as another defect, in HSE06, which isn't counted."]}}, {"transition": "(0/-1)", "caution": "Some of these results are doubtful; see the notes after them.", "from_the_vacuum_eV": {"HSE06": -4.8, "screened hybrid": -4.88, "r²SCAN+rVV10": -4.89, "r²SCAN+rVV10 with spin–orbit coupling": -4.88}, "above_the_valence_band_eV": {"HSE06": 2.26, "screened hybrid": 2.62, "r²SCAN+rVV10": 1.82, "r²SCAN+rVV10 with spin–orbit coupling": 1.76}, "below_the_conduction_band_eV": {"HSE06": -0.08, "screened hybrid": 0.44, "r²SCAN+rVV10": -0.2, "r²SCAN+rVV10 with spin–orbit coupling": -0.2}, "notes_on_the_results": {"caution": ["At the charge 0 the same atoms were 0.6 eV lower as another defect, in HSE06, which isn't counted."]}}, {"transition": "(-1/-2)", "from_the_vacuum_eV": {"HSE06": -4.39, "screened hybrid": -4.42, "r²SCAN+rVV10": -4.48, "r²SCAN+rVV10 with spin–orbit coupling": -4.47}, "above_the_valence_band_eV": {"HSE06": 2.67, "screened hybrid": 3.07, "r²SCAN+rVV10": 2.23, "r²SCAN+rVV10 with spin–orbit coupling": 2.17}, "below_the_conduction_band_eV": {"HSE06": -0.49, "screened hybrid": -0.02, "r²SCAN+rVV10": -0.61, "r²SCAN+rVV10 with spin–orbit coupling": -0.61}}], "agreement_of_the_methods": "HSE06, r²SCAN+rVV10 and rev-vdW-DF2 agree on the sign of the formation energy from the elements, and span 0.38 eV, or 11% of the largest. HSE06, screened hybrid, r²SCAN+rVV10 and rev-vdW-DF2 agree on its charge at mid-gap, though a level lies close to there. From the vacuum, the 4 functionals' (+2/+1) levels span 0.15 eV, or 7% of HSE06's gap. From the vacuum, the 4 functionals' (+1/0) levels span 0.21 eV, or 10% of HSE06's gap. From the vacuum, the 3 functionals' (0/-1) levels span 0.09 eV, or 4% of HSE06's gap. From the vacuum, the 3 functionals' (-1/-2) levels span 0.09 eV, or 4% of HSE06's gap.", "states": [{"charge": 2, "method": "HSE06", "net_spin_μB": 2, "structure": "One Hf lies 1.20 Å along the normal and 0.49 Å sideways from a site of Hf, with 4 S at 2.42 (×2) and 2.45 (×2) Å, 1 Mo at 2.75 Å and 4 Hf at 3.52 (×2) and 3.99 (×2) Å. From it, that site's other neighbours are 2 S at 4.04 Å. One Mo lies 1.06 Å along the normal and 0.96 Å sideways from a site of Hf, with 5 S at 2.36 (×2), 2.43, 2.51 and 2.86 Å and 3 Hf at 2.75 and 3.14 (×2) Å. The sheet bends by 0.3 Å across the cell.", "largest_moments_μB": ["Mo 1.24", "S 0.12", "S 0.12", "S 0.08", "Hf 0.06", "Hf 0.06"], "Bader_charges_e": ["Hf +2.05", "Mo +1.06"], "one_electron_levels_in_the_gap_eV": {"HSE06": ["0.33: up, filled, 51% on S, 36% on Mo, 12% on Hf", "0.61: up, filled, 53% on S, 34% on Mo, 13% on Hf", "1.94: down, empty, 38% on S, 37% on Hf, 25% on Mo", "2.13: down, empty, 42% on Hf, 40% on S, 18% on Mo"], "r²SCAN+rVV10 with spin–orbit coupling": ["0.34: filled", "0.58: filled", "1.29: empty", "1.39: empty"]}, "charge_correction_eV": 2.0, "nearest_atoms": ["Hf -0.56 -0.32 -1.33", "Mo 0.70 0.40 1.00", "S -1.47 -0.85 0.87", "S 1.56 0.90 -1.22", "S 1.97 -1.49 1.60", "S -0.31 2.45 1.60", "S -0.05 -2.62 -1.91", "S -2.29 1.26 -1.90", "S 3.14 1.81 1.50", "Hf 3.62 -0.26 0.08", "Hf 1.59 3.27 0.08", "Hf -1.90 -3.38 -0.21", "Hf -3.88 0.04 -0.21", "S -3.68 -2.12 -1.53", "Hf 1.76 -3.34 -0.14", "Hf -2.02 3.19 -0.14"], "next_states_found": [{"higher_by_eV": {"HSE06": 0.14}, "net_spin_μB": 0, "structure": "One Hf lies 1.28 Å along the normal and 0.51 Å sideways from a site of Hf, with 4 S at 2.42 (×3) and 2.44 Å, 1 Mo at 2.78 Å and 4 Hf at 3.51 (×2) and 4.02 (×2) Å. From it, that site's other neighbours are 2 S at 4.05 Å. One Mo lies 0.96 Å along the normal and 1.03 Å sideways from a site of Hf, with 5 S at 2.35 (×2), 2.38, 2.53 and 2.76 Å and 3 Hf at 2.78 and 3.05 (×2) Å. The sheet bends by 0.2 Å across the cell."}]}, {"charge": 1, "method": "HSE06", "net_spin_μB": 1, "structure": "One Hf lies 1.24 Å along the normal and 0.40 Å sideways from a site of Hf, with 4 S at 2.42 (×2) and 2.45 (×2) Å, 1 Mo at 2.74 Å and 4 Hf at 3.55 (×2) and 3.97 (×2) Å. From it, that site's other neighbours are 2 S at 4.03 Å. One Mo lies 0.99 Å along the normal and 1.11 Å sideways from a site of Hf, with 5 S at 2.39 (×2), 2.47, 2.58 and 2.73 Å and 3 Hf at 2.74 and 2.95 (×2) Å. The sheet bends by 0.2 Å across the cell.", "largest_moments_μB": ["Mo 0.63", "S 0.07", "S 0.07", "Hf 0.05"], "Bader_charges_e": ["Hf +2.03", "Mo +0.85"], "one_electron_levels_in_the_gap_eV": {"HSE06": ["0.63: up, filled, 43% on S, 40% on Mo, 18% on Hf", "0.75: up, filled, 46% on S, 35% on Mo, 19% on Hf", "0.05: down, filled, 48% on Mo, 29% on S, 23% on Hf", "0.86: down, filled, 41% on S, 35% on Mo, 24% on Hf", "2.11: down, empty, 44% on Hf, 41% on S, 15% on Mo"], "r²SCAN+rVV10 with spin–orbit coupling": ["0.56: filled", "0.66: filled", "0.74: filled", "1.41: empty"]}, "charge_correction_eV": 0.54, "nearest_atoms": ["Hf -0.55 -0.32 -1.32", "Mo 0.76 0.44 0.96", "S -1.48 -0.85 0.87", "S 1.92 -1.54 1.60", "S -0.37 2.44 1.60", "S -2.34 1.22 -1.89", "S -0.11 -2.64 -1.89", "S 1.57 0.91 -1.32", "S 3.08 1.78 1.48", "Hf 3.46 -0.31 0.05", "Hf 1.47 3.15 0.05", "Hf -1.95 -3.38 -0.18", "Hf -3.90 0.00 -0.18", "S -3.75 -2.16 -1.51", "Hf -2.05 3.15 -0.12", "Hf 1.70 -3.36 -0.12"], "next_states_found": [{"higher_by_eV": {"HSE06": 0.12}, "net_spin_μB": 1, "structure": "One Hf lies 1.22 Å along the normal and 0.45 Å sideways from a site of Hf, with 4 S at 2.44 (×2) and 2.48 (×2) Å, 1 Mo at 2.59 Å and 4 Hf at 3.54 (×2) and 3.83 (×2) Å. From it, that site's other neighbours are 2 S at 4.08 Å. One Mo lies 1.01 Å along the normal and 0.71 Å sideways from a site of Hf, with 4 S at 2.37 (×2) and 2.45 (×2) Å and 5 Hf at 2.59, 3.27 (×2) and 3.80 (×2) Å. The sheet bends by 0.3 Å across the cell."}, {"higher_by_eV": {"HSE06": 0.22}, "net_spin_μB": 3, "structure": "One Hf lies 1.25 Å along the normal and 0.51 Å sideways from a site of Hf, with 4 S at 2.42 (×2) and 2.50 (×2) Å, 1 Mo at 2.67 Å and 4 Hf at 3.50 (×2) and 3.95 (×2) Å. From it, that site's other neighbours are 2 S at 4.12 Å. One Mo lies 1.04 Å along the normal and 0.70 Å sideways from a site of Hf, with 4 S at 2.37 (×2), 2.43 and 2.50 Å and 5 Hf at 2.67, 3.20 (×2) and 3.92 (×2) Å. The sheet bends by 0.3 Å across the cell."}]}, {"charge": 0, "method": "HSE06", "net_spin_μB": 0, "structure": "One Hf lies 1.29 Å along the normal and 0.31 Å sideways from a site of Hf, with 4 S at 2.45 (×2) and 2.48 (×2) Å, 1 Mo at 2.62 Å and 6 Hf at 3.60 (×2), 3.82, 3.85 and 4.16 (×2) Å. From it, that site's other neighbours are 2 S at 4.06 and 4.08 Å. One Mo lies 0.89 Å along the normal and 1.08 Å sideways from a site of Hf, with 5 S at 2.41 (×2), 2.50, 2.59 and 2.81 Å and 5 Hf at 2.62, 2.92 (×2), 3.83 and 3.88 Å. The sheet bends by 0.2 Å across the cell.", "Bader_charges_e": ["Hf +1.92", "Mo +0.67"], "one_electron_levels_in_the_gap_eV": {"HSE06": ["0.06: filled, 49% on Mo, 27% on S, 24% on Hf", "0.83: filled, 38% on S, 37% on Mo, 25% on Hf", "1.09: filled, 39% on S, 32% on Mo, 29% on Hf"], "r²SCAN+rVV10 with spin–orbit coupling": ["0.02 (×2): filled", "0.71 (×2): filled", "0.91 (×2): filled"]}, "nearest_atoms": ["Hf -0.49 -0.29 -1.39", "Mo 0.72 0.41 0.83", "S -1.53 -0.88 0.78", "S 1.95 -1.49 1.65", "S -0.33 2.43 1.63", "S -0.14 -2.65 -1.92", "S -2.36 1.21 -1.92", "S 1.65 0.97 -1.42", "S 3.09 1.79 1.44", "Hf 3.42 -0.29 -0.01", "Hf 1.46 3.12 -0.01", "Hf 1.60 -3.21 -0.08", "Hf -1.99 3.02 -0.10", "Hf -1.98 -3.36 -0.23", "Hf -3.90 -0.03 -0.23", "S -3.82 -2.20 -1.57"], "next_states_found": [{"higher_by_eV": {"HSE06": 0.19}, "net_spin_μB": 2, "structure": "One Hf lies 1.25 Å along the normal and 0.44 Å sideways from a site of Hf, with 4 S at 2.44 (×2) and 2.52 (×2) Å, 1 Mo at 2.55 Å and 4 Hf at 3.53 (×2) and 3.80 (×2) Å. From it, that site's other neighbours are 2 S at 4.10 Å. One Mo lies 0.95 Å along the normal and 0.69 Å sideways from a site of Hf, with 4 S at 2.38 (×2), 2.46 and 2.52 Å and 5 Hf at 2.55, 3.17 (×2) and 3.74 (×2) Å. The sheet bends by 0.3 Å across the cell."}]}, {"charge": -1, "method": "HSE06", "net_spin_μB": 1, "structure": "One Hf lies 1.27 Å along the normal and 0.35 Å sideways from a site of Hf, with 4 S at 2.45 (×2) and 2.52 (×2) Å, 1 Mo at 2.55 Å and 4 Hf at 3.57 (×2) and 3.79 (×2) Å. From it, that site's other neighbours are 2 S at 4.10 Å. One Mo lies 0.87 Å along the normal and 0.90 Å sideways from a site of Hf, with 4 S at 2.39 (×2), 2.48 and 2.60 Å and 5 Hf at 2.55, 2.95 (×2) and 3.74 (×2) Å. The sheet bends by 0.3 Å across the cell.", "largest_moments_μB": ["Mo 0.42", "Hf 0.11", "Hf 0.11", "S 0.06", "Hf 0.05"], "Bader_charges_e": ["Hf +1.83", "Mo +0.54"], "one_electron_levels_in_the_gap_eV": {"HSE06": ["0.25: up, filled, 50% on Mo, 31% on Hf, 19% on S", "1.00: up, filled, 39% on Mo, 35% on S, 27% on Hf", "1.09: up, filled, 36% on S, 32% on Hf, 31% on Mo", "1.42: up, filled, 36% on S, 34% on Mo, 30% on Hf", "0.38: down, filled, 52% on Mo, 31% on Hf, 17% on S", "1.14: down, filled, 38% on S, 34% on Hf, 28% on Mo", "1.21: down, filled, 43% on Mo, 31% on S, 25% on Hf"], "r²SCAN+rVV10 with spin–orbit coupling": ["0.20: filled", "0.27: filled", "0.84: filled", "0.92 (×2): filled", "1.06: filled", "1.23: filled"]}, "charge_correction_eV": 0.41, "nearest_atoms": ["Hf -0.46 -0.27 -1.37", "Mo 0.62 0.36 0.86", "S -1.63 -0.94 0.78", "S 1.94 -1.43 1.76", "S -0.27 2.39 1.75", "S -0.07 -2.63 -1.90", "S -2.31 1.25 -1.90", "S 1.72 1.00 -1.27", "Hf 3.45 -0.16 0.20", "Hf 1.58 3.07 0.20", "S 3.49 2.02 1.59", "Hf 1.64 -3.13 -0.02", "Hf -1.89 2.99 -0.02", "Hf -1.96 -3.31 -0.26", "Hf -3.85 -0.03 -0.26", "S -3.80 -2.19 -1.64"]}, {"charge": -2, "method": "HSE06", "net_spin_μB": 0, "structure": "One Hf lies 1.28 Å along the normal and 0.35 Å sideways from a site of Hf, with 4 S at 2.46 (×2), 2.55 and 2.59 Å, 1 Mo at 2.50 Å and 6 Hf at 3.55 (×2), 3.76 (×2) and 4.20 (×2) Å. From it, that site's other neighbours are 2 S at 4.09 Å. One Mo lies 0.81 Å along the normal and 0.88 Å sideways from a site of Hf, with 4 S at 2.38 (×2), 2.49 and 2.68 Å and 5 Hf at 2.50, 2.88 (×2) and 3.68 (×2) Å. The sheet bends by 0.3 Å across the cell.", "Bader_charges_e": ["Hf +1.77", "Mo +0.41"], "one_electron_levels_in_the_gap_eV": {"HSE06": ["0.61: filled, 51% on Mo, 34% on Hf, 15% on S", "1.17: filled, 37% on Hf, 36% on S, 27% on Mo", "1.28: filled, 44% on Mo, 30% on S, 26% on Hf", "1.61: filled, 37% on Hf, 33% on S, 30% on Mo"], "r²SCAN+rVV10 with spin–orbit coupling": ["0.48 (×2): filled", "0.94 (×2): filled", "1.11 (×2): filled", "1.35 (×2): filled"]}, "charge_correction_eV": 1.78, "nearest_atoms": ["Hf -0.45 -0.26 -1.35", "Mo 0.61 0.35 0.82", "S -1.71 -0.99 0.80", "S 1.90 -1.40 1.79", "S -0.26 2.35 1.79", "S -0.07 -2.63 -1.90", "S -2.31 1.25 -1.90", "S 1.75 1.01 -1.29", "Hf 3.41 -0.08 0.28", "Hf 1.64 2.99 0.28", "Hf 1.63 -3.08 0.01", "Hf -1.86 2.96 0.01", "Hf -1.97 -3.28 -0.27", "Hf -3.83 -0.06 -0.27", "S 3.63 2.10 1.65", "S -3.83 -2.21 -1.68"]}], "lowest_neutral_shapes_of_the_search": [{"method": "r²SCAN+rVV10, roughly, in the small cell", "above_the_lowest_eV": 0.0, "net_spin_μB": 0, "structure": "One Hf lies 1.21 Å along the normal and 0.33 Å sideways from a site of Hf, with 4 S at 2.42 (×2) and 2.48 (×2) Å, 1 Mo at 2.63 Å and 6 Hf at 3.59, 3.61, 3.76, 3.87, 4.13 and 4.19 Å. From it, that site's other neighbours are 2 S at 4.02 and 4.09 Å. One Mo lies 0.94 Å along the normal and 1.09 Å sideways from a site of Hf, with 5 S at 2.38 (×2), 2.50, 2.62 and 2.88 Å and 5 Hf at 2.63, 2.89, 2.96, 3.77 and 3.92 Å."}, {"method": "r²SCAN+rVV10, roughly, in the small cell", "above_the_lowest_eV": 0.08, "net_spin_μB": 2, "structure": "One Hf lies 1.22 Å along the normal and 0.48 Å sideways from a site of Hf, with 4 S at 2.43 (×2), 2.52 and 2.55 Å, 1 Mo at 2.54 Å and 4 Hf at 3.50 (×2), 3.78 and 3.81 Å. From it, that site's other neighbours are 2 S at 4.08 Å. One Mo lies 0.94 Å along the normal and 0.74 Å sideways from a site of Hf, with 4 S at 2.36 (×2), 2.47 and 2.52 Å and 5 Hf at 2.54, 3.16 (×2), 3.73 and 3.77 Å. The sheet bends by 0.2 Å across the cell."}, {"method": "r²SCAN+rVV10, roughly, in the small cell", "above_the_lowest_eV": 1.93, "net_spin_μB": 0, "structure": "One Hf lies 1.15 Å along the normal and 0.64 Å sideways from a site of Hf, with 5 S at 2.38, 2.41, 2.51, 2.64 and 2.74 Å, 1 Mo at 2.58 Å and 4 Hf at 3.36, 3.43, 3.83 and 3.85 Å. From it, that site's other neighbours are 1 S at 4.80 Å. One Mo lies 0.77 Å along the normal and 1.00 Å sideways from a site of Hf, with 5 S at 2.34, 2.38, 2.53, 2.63 and 2.79 Å and 4 Hf at 2.58, 2.73, 3.22 and 3.41 Å. Around a taken site of Hf, S–S has closed from 3.63 to 3.05 Å and S–S has closed from 3.63 to 3.19 Å. The sheet bends by 0.2 Å across the cell."}, {"method": "r²SCAN+rVV10, roughly, in the small cell", "above_the_lowest_eV": 2.13, "net_spin_μB": 2, "structure": "One Hf lies 1.19 Å along the normal and 0.70 Å sideways from a site of Hf, with 5 S at 2.38, 2.49 (×2) and 2.67 (×2) Å, 1 Mo at 2.59 Å and 4 Hf at 3.34, 3.37, 3.87 and 3.91 Å. From it, that site's other neighbours are 1 S at 4.91 Å. One Mo lies 0.75 Å along the normal and 0.91 Å sideways from a site of Hf, with 5 S at 2.36, 2.50 (×2), 2.54 and 2.56 Å and 5 Hf at 2.59, 2.94, 2.96, 3.77 and 3.80 Å. Around a taken site of Hf, S–S has closed from 3.63 to 2.99 Å, S–S has closed from 3.56 to 3.12 Å and S–S has closed from 3.63 to 3.18 Å. The sheet bends by 0.2 Å across the cell."}], "the_same_neutral_atoms_as_another_defect": {"lower_by_eV": {"HSE06": 0.57, "r²SCAN+rVV10": 0.61}, "method": "HSE06", "net_spin_μB": 0, "structure": "One Mo lies 0.74 Å beyond the sheet's outer plane of atoms, in line with a site of S on the sheet's far side along the normal, with 3 S at 2.33 Å and 3 Hf at 2.92 Å."}, "run_times": ["r²SCAN+rVV10 single point in our DFT code (36 atoms): 14 s on 4 vCPUs (AMD EPYC).", "r²SCAN+rVV10 rough relaxations of the search, up to eight in turn, in our DFT code, 19 runs (37 atoms): 74 to 1,053 s each on 4 vCPUs (AMD EPYC 9755).", "relaxations with a learned potential, and not DFT (37 atoms): 9 s on one shared H100.", "r²SCAN+rVV10 single point in our DFT code, 7 runs (108 to 109 atoms): 43 to 213 s each on 16 vCPUs (AMD EPYC, AMD EPYC 9755).", "r²SCAN+rVV10 relaxation in our DFT code, 11 runs (109 atoms): 115 to 706 s each on 16 vCPUs (AMD EPYC 9755).", "HSE06 single point in our DFT code (108 atoms): 17 s on one H200.", "HSE06 relaxation in our DFT code, 20 runs (109 atoms): 14 to 34 s each on one H100.", "r²SCAN+rVV10 search for a lower electronic state in our DFT code, 7 runs (109 atoms): 475 to 2,785 s each on 16 vCPUs (AMD EPYC 9755).", "HSE06 search for a lower electronic state in our DFT code, 7 runs (109 atoms): 38 to 114 s each on one H100.", "screened hybrid single point in our DFT code (108 atoms): 38 s on one H200.", "screened hybrid single point with a search for a lower electronic state in our DFT code, 5 runs (109 atoms): 52 to 107 s each on one H100.", "rev-vdW-DF2 single point in our DFT code (108 atoms): 30 s on 16 vCPUs (AMD EPYC).", "rev-vdW-DF2 relaxation with a search for a lower electronic state in our DFT code, 5 runs (109 atoms): 187 to 509 s each on 16 vCPUs (AMD EPYC 9755).", "r²SCAN+rVV10 spin–orbit single point in our DFT code (108 atoms): 22 s on one H100.", "r²SCAN+rVV10 spin–orbit single point with a search for a lower electronic state in our DFT code, 5 runs (109 atoms): 20 to 39 s each on one H100."]}